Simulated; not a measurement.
{"formula": "Ag15In4Sb", "space_group": "P4/mmm", "property": "orbital make-up of the electronic states", "method": {"name": "r²SCAN, with Löwdin's projections of the states", "program": "our DFT code", "known_error": "In our tests on 61 crystals, our DFT code and VASP agreed within 0.05 eV on a centre and 1 point on a share nine times in ten, but another choice of orbitals often changes a share by 10 to 60% of itself, and typically moves a centre by 0.1 eV, or by 0.3 for an early metal's d and 0.7 for a metal's p."}, "notes": ["Our DFT code projects the states on free atoms' orbitals, made orthogonal by Löwdin's method, and our own script averages over energy, so counts and shares are approximate.", "A shell's centre is the mean energy of the middle 80% of its filled states, over all its element's atoms, and its marks are the means around their 10% and 90% points. Its count includes its share of the bonds, so a formally empty shell has one too.", "Energies are from the Fermi level, and states are counted down to −12 eV, or −17 for In 5s, In 5p, Sb 5s and Sb 5p. A shell may have gaps between its marks, so its centre is a mean and needn't be a level. Weight in a distant band can pull a mark far out, and the centre too.", "Densities of states are of both spins, and are converged to about 5%, except beside narrow peaks and in dips. Those at the Fermi level are averaged over about 0.1 eV, so beside a steep edge they take in its tail.", "The rest of the states lies in shells that aren't named, such as most elements' outer s, or in no orbital, as between the atoms. Most metals' empty p shells aren't projected on, so their neighbours' counts and shares take in part of that weight.", "These states are calculated without spin–orbit coupling, which would split In 5p and Sb 5p."], "values": {"filled_shells": {"Ag 4d": {"electrons_per_atom": 9.8, "centre_eV": -5.06, "lower_mark_eV": -6.2, "upper_mark_eV": -3.9}, "In 5s": {"electrons_per_atom": 1.4, "centre_eV": -5.96, "lower_mark_eV": -8.3, "upper_mark_eV": -1.4}, "In 5p": {"electrons_per_atom": 2.5, "centre_eV": -3.36, "lower_mark_eV": -6.5, "upper_mark_eV": -0.5}, "Sb 5s": {"electrons_per_atom": 1.8, "centre_eV": -9.39, "lower_mark_eV": -10.9, "upper_mark_eV": -2.7}, "Sb 5p": {"electrons_per_atom": 3.8, "centre_eV": -3.42, "lower_mark_eV": -6.4, "upper_mark_eV": -0.6}}, "states_at_the_fermi_level_per_eV_per_atom": 0.27, "mean_states_per_eV_per_atom_in_ranges_from_the_fermi_level": {"−1.5 to 0 eV": 0.3, "−0.3 to 0 eV": 0.3, "0 to 0.3 eV": 0.27, "0 to 1.5 eV": 0.26}, "shares_at_the_fermi_level_percent": {"In 5p": 38, "Ag 4d": 12, "Sb 5p": 11, "In 5s": 7, "Sb 5s": 1, "the rest": 30}, "states_at_the_fermi_level_per_eV_per_atom_of_its_element": {"Ag 4d": 0.044, "In 5s": 0.098, "In 5p": 0.51, "Sb 5s": 0.046, "Sb 5p": 0.59}}, "structure": {"cell": {"a": 4.199, "c": 21.04}, "sites": [["Ag", "1a", 0, 0, 0], ["Ag", "2e", 0, 0.5, 0.5], ["Ag", "2g", 0, 0, 0.2027], ["Ag", "2g", 0, 0, 0.4009], ["Ag", "4i", 0, 0.5, 0.1039], ["Ag", "4i", 0, 0.5, 0.302], ["In", "2h", 0.5, 0.5, 0.2026], ["In", "2h", 0.5, 0.5, 0.4012], ["Sb", "1c", 0.5, 0.5, 0]], "relaxed_in": "r²SCAN", "starting_structure": "a calculated one from the Alexandria database"}, "ground_state": {"method": "r²SCAN", "program": "our DFT code", "energy_above_hull_meV_per_atom": 36, "magnetic_order": "none"}, "notes_on_the_results": {"notes": ["Within 1.5 eV of the Fermi level the density of states, per eV and atom and averaged over about 0.1 eV, is highest (0.36) at −0.85 eV. Within 1.5 eV of the Fermi level it is lowest (0.24) at +1.45 eV."]}, "run_times": {"this_property": ["Our DFT code, r²SCAN single point with density of states (20 atoms, 243 k-points, 1,024-point k-mesh for the density of states): 99 s on 16 vCPUs (Intel Xeon)."]}}